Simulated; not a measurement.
{"formula": "KAu2UI8", "space_group": "P-1", "property": "Mössbauer parameters", "of": {"nucleus": "197Au"}, "method": {"name": "r²SCAN+rVV10", "program": "dft", "known_error": "Those of linear gold(I) were 11 to 38% too small, and those of square-planar gold(III) up to 1.9 mm/s off, most of all where the measured one is near zero. These runs use the DFT code's usual PAW data, as the ground state did."}, "notes": ["The hyperfine field rests on the calculated magnetic order, leaves out its orbital and dipolar parts, which can be as large, and isn't given as a value. It has hardly been tested at this nucleus, and may be several times off.", "Spin–orbit coupling is left out, which can move the gradients at and beside Au, U and I. In our tests it moved some heavy elements' by next to nothing, and Bi's in Bi₂Se₃ by over half.", "The gradients are those of the magnetic state, whose order, uneven filling of the orbitals or slight distortion can give a site a gradient or an asymmetry that the structure's symmetry forbids.", "The remaining notes are on the crystal's structure and ground state.", "A partly filled 5f shell has several states in r²SCAN, and a calculation can end in one that is up to 0.1 eV per atom above the lowest, with another gap and another ranking of the magnetic orders.", "The ground state's moments on uranium are the spins alone, without the orbital moments that spin–orbit coupling brings. The real moments on uranium, and their order, may be quite different, or they may vanish.", "r²SCAN puts the filled 5f levels of uranium too high and the empty ones too low, so the real gap may be much wider than r²SCAN's, as it was by 1.5 to 2 eV in our tests of three dioxides.", "r²SCAN+rVV10 can choose the wrong magnetic order, or give one to a crystal that really has none."], "caution": "The crystal's structure or ground state is in some doubt; see the notes after the results.", "values": {"sites": {"Au": {"isomer_shift_mm_per_s": null, "quadrupole_splitting_mm_per_s": -3.11, "Vzz_1e21_V_per_m2": -27.2, "asymmetry": 0.69, "Vzz_axis": "towards a neighbouring I", "contact_hyperfine_field_T": null}}}, "structure": {"cell": {"a": 7.375, "b": 7.98, "c": 9.497, "alpha": 76.64, "beta": 89.55, "gamma": 64.11}, "sites": [["K", "1a", 0, 0, 0], ["Au", "2i", 0.0653, 0.5739, 0.7556], ["U", "1b", 0, 0, 0.5], ["I", "2i", 0.2175, 0.2452, 0.4633], ["I", "2i", 0.2879, 0.7529, 0.3347], ["I", "2i", 0.2682, 0.2588, 0.9614], ["I", "2i", 0.3047, 0.7718, 0.7574]], "relaxed_in": "r²SCAN+rVV10", "starting_structure": "a calculated one from the Alexandria database"}, "ground_state": {"method": "r²SCAN+rVV10", "program": "dft", "energy_above_hull_meV_per_atom": 58, "magnetic_order": "antiferromagnetic"}, "notes_on_the_results": {"notes": ["The parameters are for atoms at rest. Velocities are for the γ ray of 77.3 keV. The splitting has the sign of eQVzz, for the ground level's tabulated quadrupole moment Q of +547 mb (Stone, IAEA, INDC(NDS)-0833, 2021).", "At Au the isomer shift comes out as −0.57 mm/s.", "At Au the calculation gives a contact hyperfine field of size 2.4 T.", "By Löwdin's projections in the DFT code, Au's d orbitals hold 9.76 electrons, and dxy + dx²−y² − (dxz + dyz)/2 − dz² is +0.12, with z along the axis of Vzz. These counts move charge from anions to cations, so they compare only between sites with like neighbours, and to about 0.03 electron. A positive imbalance makes Vzz more positive, but uneven p orbitals, which aren't counted, often outweigh it.", "The isomer shift is against a source in Pt, from the density at the nucleus by a straight line that is fitted to the measured shifts of 12 sites. It misses those by nearly a fifth of their range, so the shift isn't given as a value.", "The remaining notes are on the crystal's structure and ground state.", "The crystal's relaxation moved far from the starting structure.", "The ground state's band edges weren't searched for again with spin–orbit coupling, so its gap with that may be too wide."]}, "run_times": {"this_property": ["r²SCAN+rVV10 single point with electric field gradients (24 atoms, 60 k-points, spin-polarised): 3.8 min on 16 vCPUs (Intel Xeon).", "r²SCAN+rVV10 single point (24 atoms, 60 k-points, spin-polarised): 9.2 min on 16 vCPUs (Intel Xeon).", "Together these used 3.5 vCPU-hours."]}}